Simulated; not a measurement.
{"formula": "RbAcW2O8", "space_group": "C2/m", "property": "relaxed structure and formation energy", "method": {"name": "r²SCAN", "program": "our DFT code", "known_error": "On oxides and halides in our tests, it missed measured formation enthalpies by 0.07 eV per atom and volumes by 1% on average."}, "notes": ["A learned potential took the relaxation's first steps, and DFT finished it. No distortion of lower symmetry was looked for, except any that an order of spins or orbitals brings, so the crystal may be unstable against one.", "The values with spin–orbit coupling rest on a further run, with no atom moved. All the others leave it out. In our tests on six compounds, our DFT code and VASP differed by 0.01 eV per atom on average in the coupling's effect on the formation energy.", "The hull is built from a list of measured and predicted phases of these elements, in the same method. Most of those were relaxed by a learned potential and then loosely by DFT, which in a few left the potential's cell as it was.", "In our tests the cohesive energies of 22 transition metals missed by 0.4 eV per atom on average, and a compound carries its elements' errors in proportion.", "A label such as W1 counts that element's sites, in the structure's order.", "The formation energy is relative to bcc Rb, fcc Ac, bcc W and O₂ molecules.", "Actinium has no stable isotope, so this crystal is radioactive.", "In a wide-gap oxide of Ti, V, Nb, Ta, Mo or W, the gap in r²SCAN is typically 0 to 15% below the measured edge of absorption, by our tests."], "values": {"formation_energy_eV_per_atom": -2.779, "energy_above_hull_meV_per_atom": 0, "cohesive_energy_eV_per_atom": 6.36, "band_gap_eV": 4.2, "gap_is_direct": false, "least_direct_gap_eV": 4.22, "density_g_per_cm3": 7.26, "volume_Å3_per_atom": 15.41, "magnetic_order": "none", "formation_energy_with_spin_orbit_eV_per_atom": -2.768, "band_gap_with_spin_orbit_eV": 4.11, "least_direct_gap_with_spin_orbit_eV": 4.13, "dimensions_of_bonding": 3, "is_polar": false, "nearest_neighbours_Å": {"W–O": 1.77, "Ac–O": 2.55, "Rb–O": 2.71}, "neighbours": {"Rb": "8 O at 2.71 to 3.12 Å [3 more O at 3.69 to 3.77 Å]", "Ac": "8 O (2 at 2.55, 4 at 2.61 and 2 at 2.65 Å)", "W1": "6 O (2 at 1.77, 2 at 1.91 and 2 at 2.21 Å) [WO₆ octahedron, uneven bonds, angles 72 to 105°]", "W2": "6 O at 1.78 to 2.17 Å [WO₆ octahedron, uneven bonds, angles 74 to 101°]", "O1": "1 W at 1.84 Å, 2 Ac at 2.65 Å and 1 Rb at 2.90 Å", "O2": "3 W (1 at 1.97 and 2 at 2.21 Å) and 1 Rb at 2.71 Å", "O3 and O4": "1 W at 1.77 to 1.78 Å, 1 Ac at 2.55 to 2.61 Å and 1 Rb at 2.96 to 3.00 Å", "O5": "2 W at 1.91 and 2.17 Å (105° apart), 1 Ac at 2.61 Å and 1 Rb at 3.12 Å"}, "shortest_distances_of_other_pairs_Å": {"W–W": 3.24, "Rb–W": 3.58, "Ac–W": 3.67, "Rb–Rb": 3.7}, "lowest_mixture_of_other_formulas": [{"formula": "Ac2W2O9", "space_group": "P-1", "share_of_atoms": 0.542, "formation_energy_eV_per_atom": -3.066, "structure_is_by_analogy": true}, {"formula": "Rb2W2O7", "space_group": "P2_1/c", "share_of_atoms": 0.458, "formation_energy_eV_per_atom": -2.39, "structure_is_from": "the Materials Project"}], "energy_above_that_mixture_meV_per_atom": -23}, "structure": {"cell": {"a": 10.593, "b": 11.164, "c": 7.784, "beta": 126.54}, "sites": [["Rb", "4i", 0.188, 0, 0.5328], ["Ac", "4g", 0, 0.1995, 0], ["W", "4h", 0, 0.3392, 0.5], ["W", "4i", 0.302, 0, 0.0681], ["O", "4i", 0.0862, 0, 0.9108], ["O", "4i", 0.4873, 0, 0.6555], ["O", "8j", 0.045, 0.2423, 0.3627], ["O", "8j", 0.1705, 0.3774, 0.0527], ["O", "8j", 0.2122, 0.3766, 0.7293]], "relaxed_in": "r²SCAN", "before_relaxation": {"source": "a guess, made by putting other elements into another crystal's structure, and relaxing or resizing it with learned potentials", "space_group": "C2/m", "cell": {"a": 10.527, "b": 11.004, "c": 7.719, "beta": 125.84}, "sites": [["Rb", "4i", 0.1884, 0, 0.5327], ["Ac", "4g", 0, 0.1986, 0], ["W", "4h", 0, 0.338, 0.5], ["W", "4i", 0.303, 0, 0.0686], ["O", "4i", 0.0875, 0, 0.9135], ["O", "4i", 0.4874, 0, 0.6574], ["O", "8j", 0.0461, 0.2396, 0.3618], ["O", "8j", 0.1701, 0.3755, 0.0545], ["O", "8j", 0.2121, 0.3752, 0.7283]]}}, "notes_on_the_results": {"notes": ["Through its 8 O, Ac shares edges with 1 Ac and 2 W, and corners with 6 W. Through its 6 O, W1 shares edges with 3 W, and corners with 4 Ac. Through its 6 O, W2 shares edges with 2 Ac and 2 W, and corners with 2 Ac. That count leaves out Rb.", "Another structure of this formula, one built by analogy with a form of RbNdW₂O₈, in space group C2/c, lies 12 meV per atom above the crystal.", "The relaxed crystal is itself among the listed phases, one built by analogy with a form of RbLaW₂O₈.", "No moments survive from a start with parallel spins.", "The band gap is indirect, from a point near k = (0, 0.66, 0) to a point near k = (0, 0.26, 0). At their nearest, the two edges' k-points lie 0.23 Å⁻¹ apart. The least direct gap lies at a point near k = (0, 0.33, 0). Here k is in the reciprocal axes of the conventional cell."]}, "run_times": {"relaxation_and_ground_state": ["The learned potential PET-MAD, first guess at the structure, which DFT may not use (24 atoms): 14 s on 4 vCPUs (AMD EPYC).", "Our DFT code, r²SCAN single point, 2 runs (24 atoms): 22 s (16 k-points) and 71 s (3×3×3 k-mesh, spin-polarised) on 4 vCPUs (Intel Xeon).", "Our DFT code, r²SCAN single point (24 atoms, 120 k-points): 21 s on 16 vCPUs (Intel Xeon).", "Our DFT code, r²SCAN relaxation (24 atoms, 3×3×3 k-mesh, 7 steps): 68 s on 16 vCPUs (Intel Xeon).", "Our DFT code, r²SCAN single point with band energies, 2 runs (24 atoms, 3×3×3 k-mesh): 29 s (bands at 46 k-points) and 43 s (bands at 69 k-points) on 16 vCPUs (Intel Xeon).", "Our DFT code, r²SCAN+SOC single point with band energies (24 atoms, 16 k-points, bands at 13 k-points): 2.8 min on 16 vCPUs (Intel Xeon).", "Together these used 94 vCPU-minutes."]}}